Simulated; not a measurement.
{"formula": "K5AuAs2", "space_group": "P6_3/mmc", "property": "relaxed structure and formation energy", "method": {"name": "r²SCAN+rVV10", "program": "dft", "known_error": "On compounds with a large volume per atom in our tests, it missed measured formation enthalpies by 0.06 eV per atom and volumes by 1.7% on average. Its competing phases and elements may have used one too. Put on one zero, their energies agreed within 0.13 meV per atom in nine of ten, but about one magnetic run in fifty ended in another state."}, "notes": ["A learned potential took the relaxation's first steps, and DFT finished it. No distortion of lower symmetry was looked for, except any that an order of spins or orbitals brings, so the crystal may be unstable against one.", "The values with spin–orbit coupling rest on a further run, with no atom moved. All the others leave it out.", "The hull is built from a list of measured and predicted phases of these elements, in the same method. Most of those were relaxed by a learned potential and then loosely by DFT, which in a few left the potential's cell as it was.", "In our tests the cohesive energies of 22 transition metals missed by 0.4 eV per atom on average, and a compound carries its elements' errors in proportion.", "A label such as K1 counts that element's sites, in the structure's order.", "The formation energy is relative to bcc K, fcc Au and grey As.", "Our list of phases has no other structure of this formula, so none was compared."], "caution": "Some of these results are doubtful; see the notes after them.", "structure": {"cell": {"a": 5.676, "c": 19.194}, "sites": [["K", "2c", "1/3", "2/3", 0.25], ["K", "4e", 0, 0, 0.1484], ["K", "4f", "1/3", "2/3", 0.0494], ["Au", "2d", "1/3", "2/3", 0.75], ["As", "4f", "1/3", "2/3", 0.6207]], "relaxed_in": "r²SCAN+rVV10", "before_relaxation": {"source": "a measured one from the Crystallography Open Database", "space_group": "P6_3/mmc", "cell": {"a": 5.73, "c": 19.216}, "sites": [["K", "2c", "1/3", "2/3", 0.25], ["K", "4e", 0, 0, 0.1475], ["K", "4f", "1/3", "2/3", 0.0499], ["Au", "2d", "1/3", "2/3", 0.75], ["As", "4f", "1/3", "2/3", 0.622]]}}, "values": {"formation_energy_eV_per_atom": -0.551, "energy_above_hull_meV_per_atom": 0, "cohesive_energy_eV_per_atom": 2.37, "band_gap_eV": 0.73, "gap_is_direct": false, "least_direct_gap_eV": 0.78, "density_g_per_cm3": 3.36, "volume_Å3_per_atom": 33.48, "magnetic_order": "none", "formation_energy_with_spin_orbit_eV_per_atom": -0.55, "band_gap_with_spin_orbit_eV": 0.67, "least_direct_gap_with_spin_orbit_eV": 0.67, "dimensions_of_bonding": 3, "is_polar": false, "nearest_neighbours_Å": {"Au–As": 2.48, "K–As": 3.27, "K–Au": 3.28}, "neighbours": {"K1": "3 Au at 3.28 Å and 8 K (6 at 3.81 and 2 at 3.85 Å)", "K2": "3 As at 3.32 Å, 7 K (3 at 3.79, 3 at 3.81 and 1 at 3.90 Å) and 3 Au at 3.81 Å", "K3": "4 As (1 at 3.27 and 3 at 3.55 Å) and 7 K (6 at 3.79 and 1 at 3.85 Å) [KAs₄ tetrahedron, angles 106 to 113°]", "Au": "2 As at 2.48 Å (180° apart) and 3 K at 3.28 Å", "As": "1 Au at 2.48 Å and 7 K (1 at 3.27, 3 at 3.32 and 3 at 3.55 Å) [AsAuK₇ cube]"}, "lowest_mixture_of_other_formulas": [{"formula": "K3As", "space_group": "P6_3/mmc", "share_of_atoms": 0.5, "formation_energy_eV_per_atom": -0.468, "structure_is_from": "the Materials Project"}, {"formula": "K2AuAs", "space_group": "Cmcm", "share_of_atoms": 0.5, "formation_energy_eV_per_atom": -0.603, "structure_is_by_analogy": true}], "energy_above_that_mixture_meV_per_atom": -15}, "measured": ["Measured at an unlisted temperature: a = 5.730 Å and c = 19.216 Å (Eisenmann et al., Journal of Alloys and Compounds, 1992; COD 1008878). The relaxed volume is 2.0% smaller. In the measured cell, the relaxed fractional coordinates put every atom within 0.03 Å of its measured place.", "Measured: volume 34.15 Å³/atom (diffraction)."], "notes_on_the_results": {"notes": ["In a separate calculation of its elastic constants at 0 K, a strain lowered the structure's energy, so it came out mechanically unstable. These values are for it undistorted.", "The relaxed crystal is itself among the listed phases, one from the Materials Project, and the Materials Project or the COD lists a sample in its space group.", "No moments survive from a start with parallel spins.", "The band gap is indirect, from a point near k = (0.43, 0, 0) to Γ. The least direct gap lies at Γ. Here k is in the reciprocal axes of the conventional cell.", "At its size, the gap in r²SCAN+rVV10 is typically 20 to 40% too narrow, by our tests, and can be under half the real one."]}, "run_times": {"relaxation_and_ground_state": ["r²SCAN+rVV10 single point, 4 runs (16 atoms): from 17 s (50 k-points) to 54 s (96 k-points) on 4 vCPUs, summing to 2.1 min.", "r²SCAN+rVV10 relaxation (16 atoms, 50 k-points, 5 steps): 14 s on 16 vCPUs (AMD EPYC).", "r²SCAN+rVV10 single point with band energies, 2 runs (16 atoms, 72 k-points): 8 s (bands at 13 k-points) and 11 s (bands at 47 k-points) on 16 vCPUs (AMD EPYC).", "r²SCAN+rVV10+SOC single point with band energies (16 atoms, 50 k-points, bands at 10 k-points): 23 s on 16 vCPUs (AMD EPYC).", "Together these used 23 vCPU-minutes."]}}